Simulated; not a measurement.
{"formula": "Zr9In2Sn", "space_group": "P4/mmm", "property": "relaxed structure and formation energy", "method": {"name": "r²SCAN", "program": "dft", "known_error": "On alloys and other crystals with few anions or none in our tests, it missed measured formation enthalpies by 0.05 eV per atom and volumes by 1.5% on average. Its competing phases and elements may have used any of our builds. Put on one zero, their energies agreed within 0.13 meV per atom in nine of ten, but about one magnetic run in fifty ended in another state."}, "notes": ["A learned potential took the relaxation's first steps, and DFT finished it. No distortion of lower symmetry was looked for, except any that an order of spins or orbitals brings, so the crystal may be unstable against one.", "The values with spin–orbit coupling rest on a further run, with no atom moved. All the others leave it out.", "The hull is built from a list of measured and predicted phases of these elements, in the same method. Most of those were relaxed by a learned potential and then loosely by DFT, which in a few left the potential's cell as it was.", "In our tests the cohesive energies of 22 transition metals missed by 0.4 eV per atom on average, and a compound carries its elements' errors in proportion.", "The states at the Fermi level are averaged over about 0.1 eV.", "A label such as Zr1 counts that element's sites, in the structure's order.", "Our list of phases has no other structure of this formula, so none was compared.", "r²SCAN puts grey tin, the reference for Sn, about 0.1 eV per atom too far below white tin, the metal (against the real difference in Mehl et al., arXiv:2010.07168). So a metal's formation energy can be about 0.1 eV too high for each Sn atom, as our fit to measured intermetallics also finds, with a wide scatter. That changes its energy above the hull only where elemental Sn is a competing phase."], "values": {"formation_energy_eV_per_atom": -0.33, "energy_above_hull_meV_per_atom": 10, "cohesive_energy_eV_per_atom": 5.27, "band_gap_eV": 0.0, "states_at_fermi_level_per_eV_per_atom": 0.64, "unenhanced_sommerfeld_coefficient_mJ_per_K2_per_mol_of_atoms": 1.5, "density_g_per_cm3": 7.28, "volume_Å3_per_atom": 22.24, "magnetic_order": "none", "formation_energy_with_spin_orbit_eV_per_atom": -0.332, "band_gap_with_spin_orbit_eV": 0.0, "states_at_fermi_level_with_spin_orbit_per_eV_per_atom": 0.63, "dimensions_of_bonding": 3, "is_polar": false, "nearest_neighbours_Å": {"Zr–Sn": 3.15, "Zr–Zr": 3.15, "Zr–In": 3.16}, "neighbours": {"Zr1": "8 Zr at 3.15 Å and 4 Sn at 3.16 Å [cuboctahedron]", "Zr2": "8 Zr (4 at 3.15 and 4 at 3.16 Å) and 4 In at 3.16 Å [cuboctahedron]", "Zr3": "8 Zr (4 at 3.15 and 4 at 3.17 Å) and 4 In at 3.16 Å [cuboctahedron]", "Zr4": "8 Zr (2 at 3.15, 4 at 3.16 and 2 at 3.17 Å), 2 Sn at 3.15 Å and 2 In at 3.16 Å [cuboctahedron]", "In": "12 Zr at 3.16 Å [cuboctahedron]", "Sn": "12 Zr (8 at 3.15 and 4 at 3.16 Å) [cuboctahedron]"}, "lowest_mixture_of_other_formulas": [{"formula": "Zr3In", "space_group": "Pm-3m", "share_of_atoms": 0.667, "formation_energy_eV_per_atom": -0.298, "structure_is_from": "the Materials Project"}, {"formula": "Zr5Sn3", "space_group": "P6_3/mcm", "share_of_atoms": 0.222, "formation_energy_eV_per_atom": -0.633, "structure_is_from": "the Materials Project"}, {"formula": "Zr", "share_of_atoms": 0.111}], "energy_above_that_mixture_meV_per_atom": 10}, "structure": {"cell": {"a": 4.467, "c": 13.376}, "sites": [["Zr", "1a", 0, 0, 0], ["Zr", "2e", 0, 0.5, 0.5], ["Zr", "2g", 0, 0, 0.3335], ["Zr", "4i", 0, 0.5, 0.1657], ["In", "2h", 0.5, 0.5, 0.3333], ["Sn", "1c", 0.5, 0.5, 0]], "relaxed_in": "r²SCAN", "before_relaxation": {"source": "a guess, made by putting other elements into another crystal's structure, and relaxing or resizing it with learned potentials", "space_group": "P4/mmm", "cell": {"a": 4.464, "c": 13.377}, "sites": [["Zr", "1a", 0, 0, 0], ["Zr", "2e", 0, 0.5, 0.5], ["Zr", "2g", 0, 0, 0.3326], ["Zr", "4i", 0, 0.5, 0.1654], ["In", "2h", 0.5, 0.5, 0.3324], ["Sn", "1c", 0.5, 0.5, 0]]}}, "notes_on_the_results": {"notes": ["The formation energy is relative to ω-Zr (lower in r²SCAN than its usual form), tetragonal In and grey Sn.", "The relaxed crystal is itself among the listed phases, one built by analogy with a form of Zr₉TlIn₂.", "No lower state came from starting with parallel or opposed spins."]}, "run_times": {"relaxation_and_ground_state": ["The learned potential PET-MAD, first guess at the structure, which DFT may not use (12 atoms): 12 s on 4 vCPUs (AMD EPYC).", "r²SCAN single point, 22 runs (12 atoms): from 12 s (32 k-points, spin-polarised) to 54 s (128 k-points, spin-polarised, light settings) on 4 vCPUs, summing to 10 min.", "r²SCAN relaxation (12 atoms, 144 k-points, 5 steps): 11 s on 16 vCPUs (AMD EPYC).", "r²SCAN single point with band energies (12 atoms, 243 k-points, bands at 103 k-points): 13 s on 16 vCPUs (AMD EPYC).", "r²SCAN single point with density of states (12 atoms, 147 k-points, 1,176-point k-mesh for the density of states): 10 s on 16 vCPUs (AMD EPYC).", "r²SCAN+SOC single point with density of states (12 atoms, 147 k-points, 1,176-point k-mesh for the density of states): 56 s on 16 vCPUs (AMD EPYC).", "Together these used 65 vCPU-minutes."]}}